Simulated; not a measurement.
{"formula": "PbI2", "space_group": "R-3m", "property": "relaxed structure and formation energy", "method": {"name": "r²SCAN+rVV10", "program": "dft", "known_error": "On layered crystals in our tests, it missed measured formation enthalpies by 0.08 eV per atom and volumes by 1.9% on average. Its competing phases and elements may have used any of our builds. Put on one zero, their energies agreed within 0.13 meV per atom in nine of ten, but about one magnetic run in fifty ended in another state."}, "notes": ["A learned potential took the relaxation's first steps, and DFT finished it. No distortion of lower symmetry was looked for, except any that an order of spins or orbitals brings, so the crystal may be unstable against one.", "The values with spin–orbit coupling rest on a further run, with no atom moved. All the others leave it out. In our tests on four compounds of Pb, formation energies lay 0.12 eV per atom below measured enthalpies on average without the coupling, and 0.03 below with it.", "The hull is built from a list of measured and predicted phases of these elements, in the same method. Most of those were relaxed by a learned potential and then loosely by DFT, which in a few left the potential's cell as it was.", "Without spin–orbit coupling, which lowers free atoms of Tl, Pb, Bi and Po, the cohesive energy is too high.", "A label such as I1 counts that element's sites, in the structure's order.", "The formation energy is relative to fcc Pb and solid I₂.", "The list of phases keeps few compounds that are far from stable, so others may well be bound, and the lowest mixture would then be lower.", "Without spin–orbit coupling, the gap in r²SCAN+rVV10 of a halide of Tl or Pb is typically about 10% too narrow.", "With spin–orbit coupling a gap in r²SCAN+rVV10 is usually too narrow, so it needn't be nearer the real one than the gap without."], "values": {"formation_energy_eV_per_atom": -0.732, "energy_above_hull_meV_per_atom": 0, "cohesive_energy_eV_per_atom": 2.73, "band_gap_eV": 2.59, "gap_is_direct": true, "least_direct_gap_eV": 2.59, "density_g_per_cm3": 6.01, "volume_Å3_per_atom": 42.47, "magnetic_order": "none", "formation_energy_with_spin_orbit_eV_per_atom": -0.644, "band_gap_with_spin_orbit_eV": 1.74, "least_direct_gap_with_spin_orbit_eV": 1.74, "dimensions_of_bonding": 2, "is_polar": false, "nearest_neighbours_Å": {"Pb–I": 3.24}, "neighbours": {"Pb": "6 I at 3.24 Å [PbI₆ octahedron]", "I1": "3 Pb at 3.24 Å", "I2": "3 Pb at 3.24 Å"}, "lowest_mixture_of_other_formulas": [{"formula": "I2", "share_of_atoms": 0.667}, {"formula": "Pb", "share_of_atoms": 0.333}], "energy_above_that_mixture_meV_per_atom": -732}, "measured": ["Measured on PbI2 (P-3m1): band gap 2.3 eV.", "Measured on PbI2 (P-3m1): band gap 2.55 eV (a direct gap, at about 4 K, from the exciton series).", "Measured on PbI2 (P-3m1): band gap 2.5 eV.", "Measured on PbI2 (P-3m1): band gap 2.32 eV (298 K, direct).", "Measured on PbI2 (phase not stated): band gap 2.5 eV (bulk).", "Measured on PbI2 (P-3m1): band gap 2.6 eV (300 K).", "Measured on PbI2 (P-3m1): cohesive energy 139.7 kcal/mol.", "Measured on PbI2 (P-3m1): cohesive energy 2.02 eV per atom (heats of formation).", "Measured on PbI2 (P-3m1): cohesive energy 140.5 kcal/mol (298 K).", "Measured on PbI2 (hexagonal, layered, P-3m1): density 6.2 g/cm³.", "Measured on PbI2 (P-3m1): density 6.2 g/cm³ (300 K).", "Measured on PbI2 (P-3m1): formation enthalpy -42 kcal/mol (298 K).", "Measured on PbI2 (trigonal, P-3m1): formation enthalpy -175.5 kJ/mol (298 K).", "Measured on PbI2 (P-3m1): formation enthalpy -175.48 kJ/mol, or -0.60624 eV/atom (298 K).", "Measured: volume 41.84 Å³/atom (diffraction)."], "structure": {"cell": {"a": 4.561, "c": 42.442}, "sites": [["Pb", "6c", 0, 0, 0.0831], ["I", "6c", 0, 0, 0.2059], ["I", "6c", 0, 0, 0.3721]], "relaxed_in": "r²SCAN+rVV10", "before_relaxation": {"source": "a calculated one from the Materials Project", "space_group": "R-3m", "cell": {"a": 4.633, "c": 44.386}, "sites": [["Pb", "6c", 0, 0, 0.083], ["I", "6c", 0, 0, 0.2084], ["I", "6c", 0, 0, 0.3745]]}}, "notes_on_the_results": {"notes": ["Through its 6 I, Pb shares edges with 6 Pb.", "The strongest bonds, judged by their lengths, form layers, and the shortest contact between those is I–I at 4.22 Å.", "Another structure of this formula, a measured one (COD 9009114) in space group P-3m1, lies 1 meV per atom below the crystal, which counts as a tie, and has nearly the same volume.", "No moments survive from a start with parallel spins.", "The band gap is direct, at Γ."]}, "run_times": {"relaxation_and_ground_state": ["The learned potential PET-MAD, first guess at the structure, which DFT may not use (6 atoms): 12 s on 4 vCPUs (AMD EPYC).", "r²SCAN+rVV10 single point, 2 runs (6 atoms): 5 s (25 k-points) and 9 s (49 k-points, spin-polarised) on 4 vCPUs (AMD EPYC).", "r²SCAN+rVV10 relaxation (6 atoms, 49 k-points, 6 steps): 10 s on 4 vCPUs (AMD EPYC).", "r²SCAN+rVV10 relaxation (6 atoms, 169 k-points, 4 steps): 6 s on 16 vCPUs (AMD EPYC).", "r²SCAN+rVV10 single point with band energies, 2 runs (6 atoms, 49 k-points): 7 s (bands at 18 k-points) and 10 s (bands at 41 k-points) on 4 vCPUs (AMD EPYC).", "r²SCAN+rVV10+SOC single point with band energies (6 atoms, 25 k-points, bands at 8 k-points): 11 s on 4 vCPUs (AMD EPYC).", "r²SCAN+rVV10+SOC single point with band energies (6 atoms, 25 k-points, with a search for the band edges over many further k-points): 8 s on 16 vCPUs (Intel Xeon).", "Together these used 8.0 vCPU-minutes."]}}